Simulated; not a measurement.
{"formula": "La3Pt3Ga", "space_group": "C2/m", "property": "orbital make-up of the electronic states", "method": {"name": "r²SCAN, with Löwdin's projections of the states", "program": "our DFT code", "known_error": "In our tests on 61 crystals, our DFT code and VASP agreed within 0.05 eV on a centre and 1 point on a share nine times in ten, but another choice of orbitals often changes a share by 10 to 60% of itself, and typically moves a centre by 0.1 eV, or by 0.3 for an early metal's d and 0.7 for a metal's p."}, "notes": ["Our DFT code projects the states on free atoms' orbitals, made orthogonal by Löwdin's method, and our own script averages over energy, so counts and shares are approximate.", "A shell's centre is the mean energy of the middle 80% of its filled states, over all its element's atoms, and its marks are the means around their 10% and 90% points. Its count includes its share of the bonds, so a formally empty shell has one too.", "Energies are from the Fermi level, and states are counted down to −12 eV, or −17 for La 5d, Ga 4s and Ga 4p. A shell may have gaps between its marks, so its centre is a mean and needn't be a level. Weight in a distant band can pull a mark far out, and the centre too.", "Densities of states are of both spins, and are converged to about 5%, except beside narrow peaks and in dips. Those at the Fermi level are averaged over about 0.1 eV, so beside a steep edge they take in its tail.", "The rest of the states lies in shells that aren't named, such as most elements' outer s, or in no orbital, as between the atoms. Most metals' empty p shells aren't projected on, so their neighbours' counts and shares take in part of that weight.", "The d shell of La is wide enough to take in part of the neighbours' states, so its weight in the filled states and at the Fermi level can be too high.", "The f shell of La is empty in the free atom, so its count is mixed in from other states, and its weight in the filled states and at the Fermi level depends much on the projection.", "These states are calculated without spin–orbit coupling, which would split Pt 5d."], "values": {"filled_shells": {"La 5d": {"electrons_per_atom": 2.1, "centre_eV": -2.63, "lower_mark_eV": -5.1, "upper_mark_eV": -0.3}, "La 4f": {"electrons_per_atom": 0.2, "centre_eV": -2.33, "lower_mark_eV": -4.2, "upper_mark_eV": -0.2}, "Pt 5d": {"electrons_per_atom": 8.9, "centre_eV": -3.45, "lower_mark_eV": -4.4, "upper_mark_eV": -2.4}, "Ga 4s": {"electrons_per_atom": 1.2, "centre_eV": -6.53, "lower_mark_eV": -8.3, "upper_mark_eV": -1.6}, "Ga 4p": {"electrons_per_atom": 2.0, "centre_eV": -2.99, "lower_mark_eV": -5.5, "upper_mark_eV": -0.4}}, "states_at_the_fermi_level_per_eV_per_atom": 0.68, "mean_states_per_eV_per_atom_in_ranges_from_the_fermi_level": {"−1.5 to 0 eV": 0.45, "−0.3 to 0 eV": 0.61, "0 to 0.3 eV": 0.77, "0 to 1.5 eV": 0.91}, "shares_at_the_fermi_level_percent": {"La 5d": 54, "Ga 4p": 11, "Pt 5d": 10, "La 4f": 6, "Ga 4s": 1, "the rest": 17}, "states_at_the_fermi_level_per_eV_per_atom_of_its_element": {"La 5d": 0.86, "La 4f": 0.094, "Pt 5d": 0.15, "Ga 4s": 0.061, "Ga 4p": 0.54}}, "structure": {"cell": {"a": 11.609, "b": 4.146, "c": 15.014, "beta": 110.95}, "sites": [["La", "4i", 0.0238, 0, 0.3826], ["La", "4i", 0.1021, 0, 0.9237], ["La", "4i", 0.2336, 0, 0.2268], ["Pt", "4i", 0.3645, 0, 0.4528], ["Pt", "4i", 0.3714, 0, 0.9247], ["Pt", "4i", 0.4757, 0, 0.7655], ["Ga", "4i", 0.263, 0, 0.5949]], "relaxed_in": "r²SCAN", "starting_structure": "a calculated one from the Alexandria database"}, "ground_state": {"method": "r²SCAN", "program": "our DFT code", "energy_above_hull_meV_per_atom": 50, "magnetic_order": "none"}, "notes_on_the_results": {"notes": ["Within 1.5 eV of the Fermi level the density of states, per eV and atom and averaged over about 0.1 eV, is highest (1.18) at +1.30 eV. Within 1.5 eV of the Fermi level it is lowest (0.21) at the lower end of that range."]}, "run_times": {"this_property": ["Our DFT code, r²SCAN single point with density of states (14 atoms, 9×9×9 k-mesh, 17×17×17 k-mesh for the density of states): 6.7 min on 16 vCPUs (Intel Xeon)."]}}